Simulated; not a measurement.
{"formula": "TlCr3O8", "space_group": "C2/m", "property": "electric field gradients and quadrupole couplings", "method": {"name": "r²SCAN+U (U = 1 eV on Cr)", "program": "dft", "known_error": "In our tests on 74 crystals, none a known magnet or with a U, 83 quadrupole couplings lay typically 10% from the measured ones, but small ones can be far off, and in four salts with nearly degenerate d orbitals Fe's Mössbauer splittings were mostly 1.6 to 3 times too large."}, "notes": ["The gradients are for atoms at rest. Vzz is the tensor's principal value of largest size. A coupling is the size of eQVzz/h, for the isotope's tabulated quadrupole moment Q (Stone, IAEA, INDC(NDS)-0833, 2021). A site's number counts its element's sites in the structure's order.", "Spin–orbit coupling is left out, which can move the gradients at and beside Tl. In our tests it moved some heavy elements' by next to nothing, and Bi's in Bi₂Se₃ by over half.", "We haven't compared a gradient at Tl with measurement, so the known error doesn't cover it.", "The gradients are those of the magnetic state, whose order, uneven filling of the orbitals or slight distortion can give a site a gradient or an asymmetry that the structure's symmetry forbids. Where it makes a site's atoms differ, the largest is given. An NQR line leaves out the hyperfine field of that order, which would split it.", "The remaining notes are on the crystal's structure and ground state.", "In our tests on oxides, the gap in r²SCAN with a U missed measured ones by 0.5 eV on average, and was about as often too wide as too narrow.", "r²SCAN+U can choose the wrong magnetic order, or give one to a crystal that really has none."], "caution": "Some of these results are doubtful; see the notes after them.", "values": {"sites": {"Tl": {"Vzz_1e21_V_per_m2": -11.0, "asymmetry": 0.16}, "Cr1": {"Vzz_1e21_V_per_m2": -0.5, "asymmetry": 0.39, "isotope": "53Cr", "quadrupole_coupling_size_MHz": 1.8, "highest_NQR_line_MHz": 0.921}, "Cr2": {"Vzz_1e21_V_per_m2": 0.9, "asymmetry": 0.1, "isotope": "53Cr", "quadrupole_coupling_size_MHz": 3.27, "highest_NQR_line_MHz": 1.64}, "O1": {"Vzz_1e21_V_per_m2": 3.93, "asymmetry": 0.82, "Vzz_axis": "towards a neighbouring Cr", "isotope": "17O", "quadrupole_coupling_size_MHz": 2.44, "highest_NQR_line_MHz": 0.664}, "O2": {"Vzz_1e21_V_per_m2": 1.94, "asymmetry": 0.38, "Vzz_axis": "towards a neighbouring Cr", "isotope": "17O", "quadrupole_coupling_size_MHz": 1.2, "highest_NQR_line_MHz": 0.351}, "O3": {"Vzz_1e21_V_per_m2": 5.1, "asymmetry": 0.18, "Vzz_axis": "at 14° to its shortest bond (to Cr)", "isotope": "17O", "quadrupole_coupling_size_MHz": 3.15, "highest_NQR_line_MHz": 0.94}}}, "structure": {"cell": {"a": 8.621, "b": 5.455, "c": 7.803, "beta": 95.6}, "sites": [["Tl", "2a", 0, 0, 0], ["Cr", "2c", 0, 0, 0.5], ["Cr", "4i", 0.3749, 0, 0.7005], ["O", "4i", 0.2243, 0, 0.5558], ["O", "4i", 0.3235, 0, 0.892], ["O", "8j", 0.0182, 0.249, 0.3228]], "relaxed_in": "r²SCAN+U (U = 1 eV on Cr)", "starting_structure": "a calculated one from the Materials Project"}, "ground_state": {"method": "r²SCAN+U", "program": "dft", "energy_above_hull_meV_per_atom": 0, "magnetic_order": "antiferromagnetic"}, "notes_on_the_results": {"notes": ["By Löwdin's projections, O1's p orbital along the axis of Vzz holds 1.51 electrons, and the two across it 1.62 each on average; O2's p orbital along the axis of Vzz holds 1.48 electrons, and the two across it 1.56 each on average; O3's p orbital along the axis of Vzz holds 1.51 electrons, and the two across it 1.65 each on average. These counts move charge from anions to cations, so they compare only between sites with like neighbours, and to about 0.03 electron. In our tests an imbalance of under 0.2 electron followed the gradient poorly.", "Where the asymmetry is near 1, Vzz's sign and axis say little."]}, "run_times": {"this_property": ["r²SCAN+U single point with electric field gradients (24 atoms, 120 k-points, spin-polarised): 49 s on 16 vCPUs (Intel Xeon).", "r²SCAN+U single point (24 atoms, 120 k-points, spin-polarised): 63 s on 16 vCPUs (Intel Xeon).", "Together these used 30 vCPU-minutes."]}}